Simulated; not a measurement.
{"formula": "CaLa5", "space_group": "P-62m", "property": "plasma frequency and Fermi velocity", "method": {"name": "r²SCAN", "program": "The DFT code and BoltzTraP2 26.3.1", "known_error": "In our tests on 28 metals, its plasma frequencies missed the measured ones by 13% in the median and were mostly too high, most of all in the magnets Fe and FeSn, at 1.7 and 2.6 times the measured."}, "notes": ["BoltzTraP2 interpolated the bands from 1408 irreducible k-points. The sums over the Fermi surface are at 300 K, without spin–orbit coupling. The plasma frequency is Drude's, unscreened. All electrons are taken to have one mean free path λ, which isn't calculated. Correlations that make electrons heavier are left out.", "These are the figures of the magnetic order that is given, and can change much with that order."], "caution": "The crystal's structure or ground state is in some doubt; see the notes after the results.", "values": {"plasma_frequency_eV": 1.76, "rms_fermi_velocity_1e5_m_per_s": 1.8, "resistivity_times_mean_free_path_1e-16_ohm_m2": 30.5, "lowest_plasma_frequency_eV": 1.6, "highest_plasma_frequency_eV": 2.04, "resistivity_times_mean_free_path_along_best_axis_1e-16_ohm_m2": 23.8, "resistivity_times_mean_free_path_along_worst_axis_1e-16_ohm_m2": 35.6}, "structure": {"cell": {"a": 6.661, "c": 6.044}, "sites": [["Ca", "1a", 0, 0, 0], ["La", "2c", "1/3", "2/3", 0], ["La", "3g", 0.3452, 0, 0.5]], "relaxed_in": "r²SCAN", "starting_structure": "a calculated one from the Alexandria database"}, "ground_state": {"method": "r²SCAN", "program": "dft", "energy_above_hull_meV_per_atom": 48, "magnetic_order": "antiferromagnetic"}, "notes_on_the_results": {"notes": ["The plasma frequency is 1.60 eV in the ab plane and 2.04 along c, with a root mean square of 1.76. On their own k-mesh, these sums have 1.42 states per eV and atom at the Fermi level.", "The resistivity times λ is 35.6 × 10⁻¹⁶ Ω m² in the ab plane and 23.8 along c, with a harmonic mean of 30.5.", "The remaining notes are on the crystal's structure and ground state.", "Another structure of this formula, one from Alexandria in space group P4/mmm, lies 26 meV per atom below the crystal.", "Only some starts reach its moments, and DFT often gives such a metal moments that the real one lacks, so this one's may not be real.", "In its magnetic order, a distortion strains the crystal by up to 0.3% and shifts atoms by up to 0.07 Å, which is averaged out in the structure that is given."]}, "run_times": {"this_property": ["r²SCAN single point with band energies, 10 runs (12 atoms, 256 k-points, spin-polarised): from 2.3 min (bands at 37 k-points) to 9.6 min (bands at 320 k-points) on 16 vCPUs (Intel Xeon), summing to 65 min.", "BoltzTraP2, band interpolation and Boltzmann transport, 5 runs (12 atoms, 24 bands): from 4 s (37 irreducible k-points) to 14 s (1,408 irreducible k-points) on 4 vCPUs (AMD EPYC), summing to 35 s.", "Together these used 17 vCPU-hours."]}}